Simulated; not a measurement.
{"material": "WNi₄ on AlGaN₂(000-1)", "family": "contacts to nitride semiconductors", "design": {"semiconductor": "AlGaN2", "face": "(000-1)", "contact": "WNi4"}, "name": "WNi₄ on AlGaN₂(000-1)", "semiconductor": "AlGaN2", "semiconductor_face": "(000-1)", "contact": "WNi4", "contact_structure": "relaxed from COD 1523560", "contact_space_group": "I4/m", "spin": "none, so any magnetic order is left out", "terminating_element": null, "segregated_element": null, "method": "Periodic cells of alternating semiconductor and contact, each with two interfaces and its own orientation of the contact, which takes the strain. The learned potential PET-MAD chose each cell's endings and arrangement. Our DFT code then relaxed all but the semiconductor's middle in r²SCAN (PAW, 480 eV). A barrier joins r²SCAN's Fermi level to the bulk's HSE06 band edges through the electrostatic potential in that middle, with spin–orbit coupling in the valence edge. It is the named face's, and the interface energy is the mean of that face's and the opposite one's. The interface energy is against the bulk semiconductor and the strained contact, whose strain energy is the learned potential's, at the chemical potentials given, which are in the middle of any range that is left free, and against the pure element for any added atoms. That with no reservoir has each cell at the potentials that favour it least, of those that the two crystals allow with the difference between the two mixed elements held as given. A relaxation has settled once its forces are under 0.12 eV/Å and the next step promises under 0.03 eV, or once they are under 0.35 eV/Å and two steps have gained under 0.03 eV.", "check_against_measurements": {"summary": "This method failed its comparison with measurements on such contacts. Against published electron barriers of 13 contacts on GaN and AlN, it was 1.16 eV off (root mean square), though studies of n-type and p-type layers differ by more than that among themselves. Within one study, the difference between two contacts was 1.00 eV off, which is worse than the 0.42 eV of predicting none. AlGaN₂, BN, most compounds and interface energies are unchecked. That comparison came before the search was made to favour stoichiometric faces, and a rerun of most of its cases was still worse than predicting none. The calculated gaps of GaN and AlN are 3.15 and 5.61 eV, against a measured 3.43 (Liu et al., MRS Proceedings) and 6.02 (Physical Review B 82, 075208, 2010). So these values are this method's, and aren't known to be a real contact's.", "properties": {}}, "notes": ["across this face the ordered alloy is a stack of pure planes, and each face is tried with only three of its four endings, so which parent compound's layer the contact meets, and a surplus of up to a plane, needn't be a preference", "on this polar face the barrier is rough, as the potential's slope in the semiconductor's middle is followed in a straight line to the face", "every interface is clean and at 0 K; the search lets the outer 3 to 4 Å of each crystal mix, which for a reactive metal can take up most or all of the contact, as that may be only 11 Å thick", "the search is short and can miss the lowest arrangement, and the barriers have no image lowering or band bending", "the k-mesh is shifted to leave out the zone's centre, so states at a band's very edge aren't sampled; a negative barrier means that the Fermi level lies in the band, and its size is rough", "VASP supplied the band edges' small steps from the k-mesh to the true extrema, and the spin–orbit shift", "the two mixed elements' chemical potentials differ as the energies of formation of AlN and GaN do, or as nearly as the contact allows", "in choosing the cells, any more or less N than a stoichiometric face has was priced at whichever end of the semiconductor's range of chemical potentials favours it least", "AlGaN₂ is an ordered crystal, which stands for the alloy with equal parts", "the search could add or remove outer atoms, so the element that meets the contact needn't be the one that usually ends this face"], "electron_barrier_eV": 2.46, "hole_barrier_eV": 1.72, "hse06_band_gap_eV": 4.18, "interface_energy_J_per_m2": 2.61, "interface_energy_with_no_reservoir_J_per_m2": 2.61, "values_are": "means over the cells", "cells_without_a_result": 0, "barrier_standard_error_eV": 0.19, "barrier_standard_error_is": "from the 0.27 eV by which such a contact's cells usually scatter", "chemical_potentials_against_the_elements_eV": {"Al": -2.6, "Ga": -0.65, "N": -0.65, "W": -0.15, "Ni": -0.04}, "cells": [{"contact_face": "(110)", "contact_strains_percent": [3.5, -6.3], "area_angstrom2": 68.5, "formula": "Al40Ga32N72Ni60W15", "electron_barrier_eV": 2.56, "hole_barrier_eV": 1.62, "interface_energy_J_per_m2": 2.91, "rough_electron_barrier_at_the_opposite_face_eV": 1.55, "k_mesh": [4, 4, 1], "largest_force_eV_per_angstrom": 0.118, "relaxation_settled": true, "thickest_mixed_layer_angstrom": 0.0, "contact_atoms": 75, "contact_atoms_over_3.6_angstrom_from_the_semiconductors": 49, "structure_from_the_learned_potential": {"lattice_angstrom": [[6.291, 0.0, 0.0], [0.0, 10.896, 0.0], [-1.226, -0.339, 35.853]], "species": ["Ni", "Ni", "Ni", "Ni", "Ni", "W", "W", "W", "W", "W", "Ni", "Ni", "Ni", "Ni", "Ni", "Ni", "Ni", "Ni", "Ni", "Ni", "Al", "Al", "Al", "Al", "Al", "N", "Al", "Al", "N", "N", "N", "N", "N", "N", "N", "Al", "Ga", "Ga", "Ga", "Ga", "Ga", "Ga", "Ga", "N", "N", "N", "N", "N", "N", "N", "N", "Ga", "Al", "Al", "Al", "Al", "Al", "Al", "Al", "Al", "N", "N", "N", "N", "N", "N", "N", "N", "Ga", "Ga", "Ga", "Ga", "Ga", "Ga", "Ga", "Ga", "N", "N", "N", "N", "N", "N", "N", "N", "Al", "Al", "Al", "Al", "Al", "Al", "Al", "Al", "N", "N", "N", "N", "N", "N", "N", "N", "Ga", "Ga", "Ga", "Ga", "Ga", "Ga", "Ga", "Ga", "N", "N", "N", "N", "N", "N", "N", "N", "Al", "Al", "Al", "Al", "Al", "Al", "Al", "Al", "N", "N", "N", "N", "N", "N", "N", "N", "Ga", "Ga", "Ga", "Ga", "Ga", "Ga", "Ga", "Ga", "N", "N", "N", "N", "N", "N", "N", "N", "Al", "Al", "Al", "Al", "Al", "Al", "Al", "Al", "N", "N", "N", "N", "N", "N", "N", "N", "Ni", "Ni", "Ni", "Ni", "Ni", "Ni", "Ni", "Ni", "Ni", "Ni", "W", "W", "W", "W", "W", "Ni", "Ni", "Ni", "Ni", "Ni", "Ni", "Ni", "Ni", "Ni", "Ni", "Ni", "Ni", "Ni", "Ni", "Ni", "Ni", "Ni", "Ni", "Ni", "Ni", "W", "W", "W", "W", "W", "Ni", "Ni", "Ni", "Ni", "Ni", "Ni", "Ni", "Ni", "Ni", "Ni", "Ni", "Ni", "Ni", "Ni", "Ni"], "cartesian_positions_angstrom": [[4.098, 7.469, -14.833], [1.537, 9.7, -14.816], [5.34, 0.962, -14.766], [2.832, 3.171, -14.679], [6.68, 5.342, -14.668], [3.845, 9.942, -13.943], [6.391, 7.738, -13.922], [5.113, 3.363, -13.851], [2.71, 5.591, -13.849], [1.355, 1.245, -13.92], [2.333, 8.036, -13.171], [3.599, 1.377, -13.041], [4.996, 5.679, -12.943], [6.067, 10.117, -13.084], [1.05, 3.639, -13.016], [4.558, 8.085, -12.529], [2.037, 10.351, -12.457], [5.929, 1.554, -12.381], [1.083, 6.206, -12.216], [3.339, 3.773, -12.212], [3.154, 5.513, -10.604], [3.183, 10.915, -10.481], [1.61, 8.244, -10.648], [1.475, 2.682, -10.649], [4.752, 2.686, -10.492], [1.518, 6.36, -10.078], [0.08, 10.856, -10.502], [4.768, 8.194, -10.252], [4.768, 0.878, -9.918], [3.114, 3.624, -10.066], [4.661, 6.355, -9.823], [3.16, 9.092, -9.859], [1.609, 0.929, -9.881], [6.266, 3.616, -9.863], [0.074, 9.075, -9.852], [-0.15, 5.378, -10.45], [3.129, 3.624, -7.978], [1.588, 0.92, -7.927], [3.138, 9.089, -7.893], [4.737, 0.896, -7.92], [0.041, 9.088, -7.89], [4.694, 6.346, -7.868], [6.29, 3.62, -7.916], [-0.001, 5.447, -7.292], [4.698, 2.725, -7.304], [3.107, 5.432, -7.311], [0.019, 0.008, -7.265], [3.156, 0.008, -7.269], [4.731, 8.181, -7.281], [1.578, 2.732, -7.285], [1.588, 8.145, -7.271], [1.552, 6.359, -7.972], [6.293, 5.446, -5.378], [1.578, 8.162, -5.365], [0.008, 0.005, -5.366], [1.576, 2.726, -5.377], [3.132, 5.44, -5.385], [4.724, 8.175, -5.373], [3.15, 10.9, -5.368], [4.712, 2.725, -5.385], [4.71, 6.35, -4.832], [0.006, 9.079, -4.815], [4.722, 0.911, -4.815], [-0.004, 3.629, -4.825], [1.57, 6.349, -4.813], [3.148, 9.079, -4.815], [1.578, 0.912, -4.811], [3.145, 3.632, -4.818], [4.718, 6.356, -2.846], [0.0, 9.08, -2.846], [4.718, 0.908, -2.846], [0.0, 3.632, -2.846], [1.573, 6.356, -2.846], [3.145, 9.08, -2.846], [1.573, 0.908, -2.846], [3.145, 3.632, -2.846], [6.291, 5.448, -2.178], [1.573, 8.172, -2.178], [0.0, 0.0, -2.178], [1.573, 2.724, -2.178], [3.145, 5.448, -2.178], [4.718, 8.172, -2.178], [3.145, 10.896, -2.178], [4.718, 2.724, -2.178], [6.291, 5.448, -0.286], [1.573, 8.172, -0.286], [0.0, 0.0, -0.286], [1.573, 2.724, -0.286], [3.145, 5.448, -0.286], [4.718, 8.172, -0.286], [3.145, 10.896, -0.286], [4.718, 2.724, -0.286], [4.718, 6.356, 0.286], [0.0, 9.08, 0.286], [4.718, 0.908, 0.286], [0.0, 3.632, 0.286], [1.573, 6.356, 0.286], [3.145, 9.08, 0.286], [1.573, 0.908, 0.286], [3.145, 3.632, 0.286], [4.718, 6.356, 2.252], [0.0, 9.08, 2.252], [4.718, 0.908, 2.252], [0.0, 3.632, 2.252], [1.573, 6.356, 2.252], [3.145, 9.08, 2.252], [1.573, 0.908, 2.252], [3.145, 3.632, 2.252], [6.291, 5.448, 2.919], [1.573, 8.172, 2.919], [0.0, 0.0, 2.919], [1.573, 2.724, 2.919], [3.145, 5.448, 2.919], [4.718, 8.172, 2.919], [3.145, 10.896, 2.919], [4.718, 2.724, 2.919], [6.292, 5.444, 4.812], [1.579, 8.176, 4.809], [0.003, 0.003, 4.811], [1.57, 2.719, 4.817], [3.144, 5.448, 4.814], [4.724, 8.174, 4.811], [3.145, 10.897, 4.821], [4.714, 2.725, 4.813], [4.72, 6.356, 5.372], [0.007, 9.085, 5.387], [4.722, 0.908, 5.389], [-0.005, 3.625, 5.388], [1.57, 6.363, 5.377], [3.152, 9.078, 5.39], [1.568, 0.904, 5.404], [3.139, 3.63, 5.39], [4.729, 6.349, 7.326], [0.02, 9.099, 7.347], [1.565, 6.378, 7.336], [4.722, 0.912, 7.351], [3.172, 9.076, 7.353], [6.276, 3.613, 7.355], [3.124, 3.628, 7.359], [1.559, 0.903, 7.382], [3.138, 5.467, 7.967], [0.007, 5.437, 7.974], [4.759, 8.162, 7.998], [3.154, -0.001, 7.99], [1.586, 8.196, 8.025], [4.693, 2.718, 8.032], [1.554, 2.719, 8.036], [6.27, 10.892, 8.068], [3.118, 5.5, 9.845], [0.019, 5.414, 9.863], [4.806, 8.127, 9.884], [3.181, 10.883, 9.871], [1.633, 8.216, 9.933], [4.654, 2.723, 9.946], [1.54, 2.717, 9.955], [6.268, 10.894, 9.999], [4.742, 6.315, 10.382], [1.541, 6.391, 10.405], [1.591, 0.869, 10.389], [3.251, 9.064, 10.386], [3.084, 3.691, 10.41], [6.236, 3.615, 10.431], [4.686, 0.918, 10.55], [0.04, 9.073, 10.607], [4.068, 9.261, 12.07], [0.77, 6.939, 12.087], [3.063, 4.403, 12.146], [4.9, 5.796, 12.191], [1.87, 0.563, 12.182], [6.009, 3.595, 12.282], [4.357, 0.802, 12.481], [0.215, 9.4, 12.591], [2.925, 7.088, 12.937], [1.677, 2.733, 13.143], [1.229, 5.186, 13.654], [2.472, 9.526, 13.685], [4.009, 2.962, 13.74], [0.106, 0.919, 13.718], [5.135, 7.547, 13.72], [3.667, 5.343, 14.395], [4.798, 9.925, 14.392], [2.534, 0.98, 14.492], [1.114, 7.618, 14.492], [6.2, 3.301, 14.657], [3.364, 7.807, 15.359], [4.684, 1.296, 15.446], [5.864, 5.707, 15.353], [0.757, 10.018, 15.328], [2.197, 3.467, 15.4], [5.622, 8.087, 16.14], [0.682, 1.488, 16.143], [1.885, 5.84, 16.087], [3.09, 10.179, 16.133], [4.416, 3.713, 16.178], [4.124, 6.077, 16.988], [5.351, 10.438, 17.013], [0.383, 3.909, 17.012], [1.591, 8.249, 16.967], [2.894, 1.707, 17.024], [0.13, 6.307, 17.792], [1.355, 10.656, 17.811], [2.647, 4.132, 17.838], [3.869, 8.476, 17.816], [5.169, 1.966, 17.841], [6.154, 8.708, 18.625], [1.148, 2.189, 18.662], [2.4, 6.524, 18.626], [3.635, 10.893, 18.646], [4.941, 4.371, 18.66], [4.666, 6.727, 19.482], [5.886, 0.226, 19.491], [0.902, 4.58, 19.533], [2.104, 8.926, 19.476], [3.387, 2.4, 19.522], [0.63, 6.948, 20.244], [1.871, 0.442, 20.246], [3.194, 4.769, 20.298], [4.378, 9.126, 20.238], [5.654, 2.632, 20.283]]}, "structure_relaxed_in_r2scan": {"lattice_angstrom": [[6.291, 0.0, 0.0], [0.0, 10.896, 0.0], [-1.243, -0.336, 35.868]], "species": ["Ni", "Ni", "Ni", "Ni", "Ni", "W", "W", "W", "W", "W", "Ni", "Ni", "Ni", "Ni", "Ni", "Ni", "Ni", "Ni", "Ni", "Ni", "Al", "Al", "Al", "Al", "Al", "N", "Al", "Al", "N", "N", "N", "N", "N", "N", "N", "Al", "Ga", "Ga", "Ga", "Ga", "Ga", "Ga", "Ga", "N", "N", "N", "N", "N", "N", "N", "N", "Ga", "Al", "Al", "Al", "Al", "Al", "Al", "Al", "Al", "N", "N", "N", "N", "N", "N", "N", "N", "Ga", "Ga", "Ga", "Ga", "Ga", "Ga", "Ga", "Ga", "N", "N", "N", "N", "N", "N", "N", "N", "Al", "Al", "Al", "Al", "Al", "Al", "Al", "Al", "N", "N", "N", "N", "N", "N", "N", "N", "Ga", "Ga", "Ga", "Ga", "Ga", "Ga", "Ga", "Ga", "N", "N", "N", "N", "N", "N", "N", "N", "Al", "Al", "Al", "Al", "Al", "Al", "Al", "Al", "N", "N", "N", "N", "N", "N", "N", "N", "Ga", "Ga", "Ga", "Ga", "Ga", "Ga", "Ga", "Ga", "N", "N", "N", "N", "N", "N", "N", "N", "Al", "Al", "Al", "Al", "Al", "Al", "Al", "Al", "N", "N", "N", "N", "N", "N", "N", "N", "Ni", "Ni", "Ni", "Ni", "Ni", "Ni", "Ni", "Ni", "Ni", "Ni", "W", "W", "W", "W", "W", "Ni", "Ni", "Ni", "Ni", "Ni", "Ni", "Ni", "Ni", "Ni", "Ni", "Ni", "Ni", "Ni", "Ni", "Ni", "Ni", "Ni", "Ni", "Ni", "Ni", "W", "W", "W", "W", "W", "Ni", "Ni", "Ni", "Ni", "Ni", "Ni", "Ni", "Ni", "Ni", "Ni", "Ni", "Ni", "Ni", "Ni", "Ni"], "cartesian_positions_angstrom": [[4.119, 7.418, -14.846], [1.56, 9.686, -14.824], [5.344, 0.939, -14.777], [2.858, 3.134, -14.692], [6.711, 5.316, -14.666], [3.864, 9.902, -13.961], [6.402, 7.715, -13.95], [5.133, 3.328, -13.858], [2.724, 5.534, -13.86], [1.36, 1.212, -13.927], [2.328, 8.023, -13.151], [3.581, 1.322, -13.033], [5.016, 5.626, -12.949], [6.067, 10.083, -13.063], [1.082, 3.576, -13.019], [4.533, 7.983, -12.561], [2.043, 10.313, -12.466], [5.918, 1.537, -12.388], [1.084, 6.186, -12.238], [3.366, 3.745, -12.216], [3.16, 5.503, -10.594], [3.173, 10.944, -10.496], [1.626, 8.242, -10.625], [1.466, 2.7, -10.634], [4.768, 2.688, -10.495], [1.526, 6.365, -10.056], [0.081, 10.864, -10.507], [4.777, 8.221, -10.308], [4.768, 0.882, -9.904], [3.117, 3.622, -10.042], [4.66, 6.38, -9.832], [3.172, 9.114, -9.868], [1.602, 0.945, -9.872], [6.263, 3.638, -9.854], [0.081, 9.082, -9.852], [-0.154, 5.397, -10.457], [3.128, 3.624, -7.995], [1.583, 0.927, -7.933], [3.142, 9.098, -7.914], [4.736, 0.899, -7.927], [0.039, 9.091, -7.903], [4.69, 6.36, -7.886], [6.287, 3.632, -7.918], [-0.005, 5.461, -7.288], [4.696, 2.73, -7.298], [3.106, 5.434, -7.313], [0.018, 0.01, -7.259], [3.152, 0.014, -7.264], [4.729, 8.188, -7.273], [1.576, 2.741, -7.279], [1.591, 8.149, -7.272], [1.55, 6.362, -7.989], [6.29, 5.453, -5.383], [1.578, 8.165, -5.373], [0.006, 0.007, -5.369], [1.575, 2.731, -5.381], [3.129, 5.443, -5.393], [4.72, 8.18, -5.375], [3.148, 10.904, -5.372], [4.709, 2.729, -5.388], [4.708, 6.356, -4.826], [0.006, 9.082, -4.812], [4.721, 0.916, -4.811], [-0.005, 3.636, -4.822], [1.569, 6.354, -4.811], [3.146, 9.084, -4.811], [1.576, 0.918, -4.808], [3.144, 3.637, -4.814], [4.718, 6.356, -2.846], [0.0, 9.08, -2.846], [4.718, 0.908, -2.846], [0.0, 3.632, -2.846], [1.573, 6.356, -2.846], [3.145, 9.08, -2.846], [1.573, 0.908, -2.846], [3.145, 3.632, -2.846], [6.291, 5.448, -2.178], [1.573, 8.172, -2.178], [0.0, 0.0, -2.178], [1.573, 2.724, -2.178], [3.145, 5.448, -2.178], [4.718, 8.172, -2.178], [3.145, 10.896, -2.178], [4.718, 2.724, -2.178], [6.291, 5.448, -0.286], [1.573, 8.172, -0.286], [0.0, 0.0, -0.286], [1.573, 2.724, -0.286], [3.145, 5.448, -0.286], [4.718, 8.172, -0.286], [3.145, 10.896, -0.286], [4.718, 2.724, -0.286], [4.718, 6.356, 0.286], [0.0, 9.08, 0.286], [4.718, 0.908, 0.286], [0.0, 3.632, 0.286], [1.573, 6.356, 0.286], [3.145, 9.08, 0.286], [1.573, 0.908, 0.286], [3.145, 3.632, 0.286], [4.718, 6.356, 2.252], [0.0, 9.08, 2.252], [4.718, 0.908, 2.252], [0.0, 3.632, 2.252], [1.573, 6.356, 2.252], [3.145, 9.08, 2.252], [1.573, 0.908, 2.252], [3.145, 3.632, 2.252], [6.291, 5.448, 2.919], [1.573, 8.172, 2.919], [0.0, 0.0, 2.919], [1.573, 2.724, 2.919], [3.145, 5.448, 2.919], [4.718, 8.172, 2.919], [3.145, 10.896, 2.919], [4.718, 2.724, 2.919], [6.293, 5.45, 4.813], [1.579, 8.182, 4.811], [0.002, 0.009, 4.813], [1.569, 2.726, 4.818], [3.144, 5.453, 4.814], [4.725, 8.18, 4.812], [3.145, 10.903, 4.821], [4.713, 2.731, 4.814], [4.721, 6.363, 5.37], [0.007, 9.093, 5.384], [4.721, 0.917, 5.386], [-0.005, 3.633, 5.387], [1.572, 6.37, 5.375], [3.154, 9.086, 5.385], [1.569, 0.912, 5.4], [3.139, 3.638, 5.389], [4.732, 6.36, 7.323], [0.021, 9.11, 7.345], [1.568, 6.39, 7.333], [4.722, 0.926, 7.349], [3.173, 9.088, 7.348], [6.276, 3.624, 7.354], [3.125, 3.639, 7.358], [1.559, 0.915, 7.376], [3.142, 5.478, 7.967], [0.012, 5.45, 7.97], [4.758, 8.171, 7.99], [3.154, 0.011, 7.987], [1.59, 8.207, 8.014], [4.692, 2.732, 8.03], [1.556, 2.731, 8.03], [6.272, 10.906, 8.055], [3.119, 5.522, 9.844], [0.018, 5.431, 9.858], [4.805, 8.145, 9.878], [3.182, 10.905, 9.868], [1.626, 8.239, 9.922], [4.658, 2.739, 9.946], [1.532, 2.73, 9.949], [6.266, 10.914, 9.985], [4.746, 6.333, 10.389], [1.544, 6.415, 10.402], [1.588, 0.89, 10.398], [3.248, 9.087, 10.39], [3.081, 3.707, 10.414], [6.236, 3.638, 10.434], [4.688, 0.937, 10.543], [0.037, 9.096, 10.567], [4.046, 9.259, 12.089], [0.786, 6.913, 12.101], [3.079, 4.38, 12.154], [4.895, 5.817, 12.206], [1.868, 0.532, 12.191], [5.997, 3.602, 12.301], [4.357, 0.811, 12.475], [0.209, 9.378, 12.567], [2.923, 7.078, 12.953], [1.674, 2.706, 13.109], [1.245, 5.16, 13.69], [2.46, 9.49, 13.722], [4.022, 2.964, 13.766], [0.109, 0.9, 13.742], [5.154, 7.562, 13.746], [3.672, 5.331, 14.399], [4.772, 9.918, 14.4], [2.536, 0.947, 14.476], [1.116, 7.58, 14.51], [6.204, 3.278, 14.66], [3.369, 7.792, 15.357], [4.68, 1.276, 15.433], [5.867, 5.671, 15.358], [0.742, 9.988, 15.312], [2.204, 3.437, 15.383], [5.628, 8.047, 16.162], [0.676, 1.465, 16.155], [1.89, 5.824, 16.112], [3.082, 10.168, 16.157], [4.427, 3.688, 16.2], [4.132, 6.063, 16.991], [5.353, 10.42, 17.022], [0.399, 3.883, 17.014], [1.595, 8.236, 16.974], [2.895, 1.689, 17.026], [0.127, 6.278, 17.803], [1.347, 10.634, 17.823], [2.652, 4.11, 17.846], [3.866, 8.456, 17.822], [5.164, 1.944, 17.846], [6.144, 8.679, 18.636], [1.136, 2.159, 18.682], [2.389, 6.505, 18.634], [3.615, 10.869, 18.656], [4.938, 4.338, 18.674], [4.66, 6.705, 19.473], [5.872, 0.197, 19.482], [0.905, 4.554, 19.525], [2.102, 8.895, 19.475], [3.387, 2.37, 19.512], [0.631, 6.929, 20.28], [1.864, 0.412, 20.269], [3.193, 4.744, 20.317], [4.38, 9.108, 20.262], [5.65, 2.611, 20.308]]}}, {"contact_face": "(110)", "contact_strains_percent": [-2.2, -7.0], "area_angstrom2": 51.4, "formula": "Al30Ga24N54Ni47W12", "electron_barrier_eV": 2.36, "hole_barrier_eV": 1.82, "interface_energy_J_per_m2": 2.31, "rough_electron_barrier_at_the_opposite_face_eV": 1.76, "k_mesh": [4, 4, 1], "largest_force_eV_per_angstrom": 0.09, "relaxation_settled": true, "thickest_mixed_layer_angstrom": 0.0, "contact_atoms": 59, "contact_atoms_over_3.6_angstrom_from_the_semiconductors": 41, "structure_from_the_learned_potential": {"lattice_angstrom": [[-3.145, 5.448, 0.0], [-6.291, -5.448, 0.0], [3.676, 0.798, 36.248]], "species": ["W", "W", "W", "W", "Ni", "Ni", "Ni", "Ni", "Ni", "Ni", "Ni", "Ni", "Ni", "Ni", "Al", "Al", "Al", "Al", "Al", "Al", "N", "N", "N", "N", "N", "N", "Ga", "Ga", "Ga", "Ga", "Ga", "Ga", "N", "N", "N", "N", "N", "N", "Al", "Al", "Al", "Al", "Al", "Al", "N", "N", "N", "N", "N", "N", "Ga", "Ga", "Ga", "Ga", "Ga", "Ga", "N", "N", "N", "N", "N", "N", "Al", "Al", "Al", "Al", "Al", "Al", "N", "N", "N", "N", "N", "N", "Ga", "Ga", "Ga", "Ga", "Ga", "Ga", "N", "N", "N", "N", "N", "N", "Al", "Al", "Al", "Al", "Al", "Al", "N", "N", "N", "N", "N", "N", "Ga", "Ga", "Ga", "Ga", "Ga", "Ga", "N", "N", "N", "N", "N", "N", "Al", "Al", "Al", "Al", "Al", "Al", "N", "N", "N", "N", "N", "N", "Ni", "Ni", "Ni", "Ni", "Ni", "W", "W", "W", "W", "Ni", "Ni", "Ni", "Ni", "Ni", "Ni", "Ni", "Ni", "Ni", "Ni", "Ni", "Ni", "Ni", "Ni", "Ni", "Ni", "W", "W", "W", "W", "Ni", "Ni", "Ni", "Ni", "Ni", "Ni", "Ni", "Ni", "Ni", "Ni", "Ni", "Ni", "Ni", "Ni", "Ni", "Ni"], "cartesian_positions_angstrom": [[-3.901, -2.488, -14.479], [-4.274, 1.896, -14.635], [-0.889, 0.585, -14.276], [-6.894, -1.57, -14.142], [-3.138, -0.148, -13.688], [-6.482, 0.758, -13.264], [-5.596, -3.433, -12.92], [-2.316, 2.559, -13.107], [-4.378, 3.801, -13.126], [-8.62, -0.415, -12.843], [-5.083, -1.047, -12.657], [-3.228, -2.44, -12.201], [-4.415, 1.297, -12.248], [-1.466, 0.68, -12.006], [-6.319, 0.062, -10.636], [-4.819, -2.719, -10.488], [-3.169, -0.04, -10.488], [-1.602, 2.734, -10.571], [-9.356, -0.044, -10.427], [-4.664, 2.78, -10.416], [-4.718, 0.916, -9.949], [-3.165, -1.838, -9.934], [-7.851, 0.93, -9.884], [-1.566, 0.889, -9.919], [-6.353, -1.769, -9.948], [-3.113, 3.622, -9.832], [-6.312, -1.8, -7.96], [-7.853, 0.914, -7.92], [-4.722, 0.9, -7.93], [-1.563, 0.904, -7.92], [-3.155, -1.829, -7.912], [-3.129, 3.624, -7.882], [-3.144, -0.005, -7.3], [-4.723, 2.716, -7.286], [-4.737, -2.712, -7.293], [-6.287, 0.001, -7.28], [-6.284, -5.447, -7.275], [-7.85, -2.736, -7.27], [-6.29, -0.001, -5.375], [-4.718, 2.721, -5.373], [-4.724, -2.72, -5.382], [-3.144, -0.001, -5.379], [-7.857, -2.728, -5.369], [0.004, 0.001, -5.372], [-7.862, 0.911, -4.817], [-3.148, -1.818, -4.823], [-6.292, -1.815, -4.811], [-4.717, 0.905, -4.819], [-3.144, 3.63, -4.819], [-1.573, 0.904, -4.816], [-7.864, 0.908, -2.846], [-3.145, -1.816, -2.846], [-6.291, -1.816, -2.846], [-4.718, 0.908, -2.846], [-3.145, 3.632, -2.846], [-1.573, 0.908, -2.846], [-6.291, 0.0, -2.178], [-4.718, 2.724, -2.178], [-4.718, -2.724, -2.178], [-3.145, 0.0, -2.178], [-7.864, -2.724, -2.178], [0.0, 0.0, -2.178], [-6.291, 0.0, -0.286], [-4.718, 2.724, -0.286], [-4.718, -2.724, -0.286], [-3.145, 0.0, -0.286], [-7.864, -2.724, -0.286], [0.0, 0.0, -0.286], [-7.864, 0.908, 0.286], [-3.145, -1.816, 0.286], [-6.291, -1.816, 0.286], [-4.718, 0.908, 0.286], [-3.145, 3.632, 0.286], [-1.573, 0.908, 0.286], [-7.864, 0.908, 2.252], [-3.145, -1.816, 2.252], [-6.291, -1.816, 2.252], [-4.718, 0.908, 2.252], [-3.145, 3.632, 2.252], [-1.573, 0.908, 2.252], [-6.291, 0.0, 2.919], [-4.718, 2.724, 2.919], [-4.718, -2.724, 2.919], [-3.145, 0.0, 2.919], [-7.864, -2.724, 2.919], [0.0, 0.0, 2.919], [-6.288, -0.003, 4.808], [-4.715, 2.727, 4.815], [-4.714, -2.722, 4.818], [-3.144, -0.001, 4.808], [-7.862, -2.721, 4.811], [-0.001, -0.002, 4.804], [-7.866, 0.899, 5.377], [-3.139, -1.81, 5.396], [-6.293, -1.816, 5.388], [-4.717, 0.907, 5.388], [-3.142, 3.637, 5.398], [-1.572, 0.906, 5.388], [-7.874, 0.889, 7.324], [-4.715, 0.911, 7.348], [-1.583, 0.909, 7.341], [-3.14, 3.642, 7.364], [-6.297, -1.819, 7.348], [-3.122, -1.801, 7.366], [-4.709, -2.743, 7.94], [-6.299, 0.006, 8.008], [-4.696, 2.721, 8.018], [-3.144, 0.023, 8.056], [-1.577, 2.71, 8.021], [-0.018, 0.018, 8.059], [-4.699, -2.732, 9.797], [-6.268, -0.009, 9.899], [-4.674, 2.71, 9.921], [-3.177, 0.038, 9.979], [-1.578, 2.711, 9.915], [-0.065, 0.018, 9.96], [-3.131, -1.818, 10.28], [-6.259, -1.841, 10.288], [-4.759, 0.914, 10.515], [-3.116, 3.655, 10.45], [-7.873, 0.897, 10.507], [-1.604, 0.938, 10.691], [-3.205, -2.322, 12.038], [-5.86, -2.081, 12.082], [-8.704, -1.4, 12.182], [-5.18, 0.962, 12.448], [-2.167, -0.077, 12.471], [-7.799, 1.176, 12.505], [-4.321, 3.267, 13.371], [-7.636, -3.37, 13.016], [-4.257, -0.997, 13.675], [-6.824, -0.662, 13.703], [-6.406, -5.308, 13.891], [-3.328, 1.249, 14.2], [-3.21, -3.196, 14.319], [-2.337, 3.559, 14.802], [-2.185, -0.736, 15.03], [-5.305, 0.376, 15.366], [-5.702, -2.894, 14.429], [-4.365, 2.691, 15.877], [-4.213, -1.68, 16.085], [-7.774, 0.613, 15.454], [-1.31, 1.552, 15.573], [-3.39, 5.036, 16.519], [-3.3, 0.68, 16.734], [-6.321, 1.75, 17.002], [-6.693, -1.448, 16.185], [-2.222, -1.344, 17.634], [-5.265, -0.266, 17.882], [-5.745, -3.48, 17.126], [-2.346, 3.005, 17.382], [-4.323, 2.023, 18.491], [-4.222, -2.276, 18.574], [-7.762, -0.077, 17.986], [-1.41, 0.927, 18.281], [-3.419, 4.408, 19.14], [-3.414, -0.049, 19.536], [-6.371, 1.201, 19.517], [-6.662, -2.025, 19.038], [-2.22, -2.027, 20.214], [-5.534, -0.525, 20.958], [-5.777, -4.166, 19.659], [-2.395, 2.374, 19.952], [-1.388, 0.388, 20.941], [-4.305, 1.49, 21.153], [-4.563, -2.489, 20.734], [-7.842, -0.578, 20.632]]}, "structure_relaxed_in_r2scan": {"lattice_angstrom": [[-3.145, 5.448, 0.0], [-6.291, -5.448, 0.0], [3.615, 0.767, 36.271]], "species": ["W", "W", "W", "W", "Ni", "Ni", "Ni", "Ni", "Ni", "Ni", "Ni", "Ni", "Ni", "Ni", "Al", "Al", "Al", "Al", "Al", "Al", "N", "N", "N", "N", "N", "N", "Ga", "Ga", "Ga", "Ga", "Ga", "Ga", "N", "N", "N", "N", "N", "N", "Al", "Al", "Al", "Al", "Al", "Al", "N", "N", "N", "N", "N", "N", "Ga", "Ga", "Ga", "Ga", "Ga", "Ga", "N", "N", "N", "N", "N", "N", "Al", "Al", "Al", "Al", "Al", "Al", "N", "N", "N", "N", "N", "N", "Ga", "Ga", "Ga", "Ga", "Ga", "Ga", "N", "N", "N", "N", "N", "N", "Al", "Al", "Al", "Al", "Al", "Al", "N", "N", "N", "N", "N", "N", "Ga", "Ga", "Ga", "Ga", "Ga", "Ga", "N", "N", "N", "N", "N", "N", "Al", "Al", "Al", "Al", "Al", "Al", "N", "N", "N", "N", "N", "N", "Ni", "Ni", "Ni", "Ni", "Ni", "W", "W", "W", "W", "Ni", "Ni", "Ni", "Ni", "Ni", "Ni", "Ni", "Ni", "Ni", "Ni", "Ni", "Ni", "Ni", "Ni", "Ni", "Ni", "W", "W", "W", "W", "Ni", "Ni", "Ni", "Ni", "Ni", "Ni", "Ni", "Ni", "Ni", "Ni", "Ni", "Ni", "Ni", "Ni", "Ni", "Ni"], "cartesian_positions_angstrom": [[-3.844, -2.452, -14.472], [-4.142, 1.906, -14.715], [-0.899, 0.667, -14.293], [-6.852, -1.461, -14.175], [-3.11, -0.134, -13.641], [-6.537, 0.796, -13.141], [-5.604, -3.355, -12.941], [-2.243, 2.628, -13.097], [-4.379, 3.802, -13.177], [-8.644, -0.367, -12.846], [-5.069, -0.974, -12.657], [-3.232, -2.354, -12.199], [-4.409, 1.388, -12.362], [-1.443, 0.703, -12.027], [-6.312, 0.052, -10.626], [-4.826, -2.73, -10.502], [-3.192, -0.038, -10.535], [-1.603, 2.738, -10.582], [-9.353, -0.04, -10.446], [-4.672, 2.765, -10.434], [-4.72, 0.911, -9.916], [-3.169, -1.836, -9.923], [-7.851, 0.926, -9.865], [-1.577, 0.883, -9.922], [-6.353, -1.78, -9.924], [-3.123, 3.623, -9.838], [-6.312, -1.805, -7.966], [-7.854, 0.911, -7.926], [-4.722, 0.897, -7.942], [-1.569, 0.9, -7.951], [-3.156, -1.828, -7.937], [-3.132, 3.622, -7.902], [-3.143, -0.008, -7.289], [-4.725, 2.715, -7.279], [-4.734, -2.714, -7.281], [-6.287, -0.002, -7.267], [-6.29, -5.448, -7.27], [-7.855, -2.742, -7.266], [-6.291, -0.003, -5.377], [-4.722, 2.719, -5.38], [-4.725, -2.722, -5.385], [-3.145, -0.004, -5.385], [-7.86, -2.732, -5.376], [-0.001, -0.001, -5.378], [-7.865, 0.908, -4.808], [-3.148, -1.819, -4.811], [-6.294, -1.818, -4.803], [-4.717, 0.904, -4.808], [-3.147, 3.628, -4.811], [-1.576, 0.902, -4.805], [-7.864, 0.908, -2.846], [-3.145, -1.816, -2.846], [-6.291, -1.816, -2.846], [-4.718, 0.908, -2.846], [-3.145, 3.632, -2.846], [-1.573, 0.908, -2.846], [-6.291, 0.0, -2.178], [-4.718, 2.724, -2.178], [-4.718, -2.724, -2.178], [-3.145, 0.0, -2.178], [-7.864, -2.724, -2.178], [0.0, 0.0, -2.178], [-6.291, 0.0, -0.286], [-4.718, 2.724, -0.286], [-4.718, -2.724, -0.286], [-3.145, 0.0, -0.286], [-7.864, -2.724, -0.286], [0.0, 0.0, -0.286], [-7.864, 0.908, 0.286], [-3.145, -1.816, 0.286], [-6.291, -1.816, 0.286], [-4.718, 0.908, 0.286], [-3.145, 3.632, 0.286], [-1.573, 0.908, 0.286], [-7.864, 0.908, 2.252], [-3.145, -1.816, 2.252], [-6.291, -1.816, 2.252], [-4.718, 0.908, 2.252], [-3.145, 3.632, 2.252], [-1.573, 0.908, 2.252], [-6.291, 0.0, 2.919], [-4.718, 2.724, 2.919], [-4.718, -2.724, 2.919], [-3.145, 0.0, 2.919], [-7.864, -2.724, 2.919], [0.0, 0.0, 2.919], [-6.294, -0.004, 4.815], [-4.72, 2.726, 4.82], [-4.719, -2.724, 4.823], [-3.151, -0.001, 4.815], [-7.867, -2.723, 4.818], [-0.007, -0.003, 4.81], [-7.872, 0.899, 5.373], [-3.144, -1.812, 5.389], [-6.296, -1.818, 5.384], [-4.724, 0.907, 5.383], [-3.147, 3.636, 5.392], [-1.578, 0.905, 5.382], [-7.879, 0.887, 7.33], [-4.73, 0.913, 7.351], [-1.592, 0.907, 7.344], [-3.145, 3.64, 7.366], [-6.301, -1.825, 7.356], [-3.13, -1.802, 7.365], [-4.708, -2.746, 7.942], [-6.308, -0.0, 7.999], [-4.705, 2.723, 8.008], [-3.16, 0.02, 8.033], [-1.583, 2.708, 8.006], [-0.023, 0.016, 8.045], [-4.709, -2.739, 9.81], [-6.29, -0.022, 9.904], [-4.683, 2.718, 9.918], [-3.199, 0.048, 9.956], [-1.586, 2.701, 9.913], [-0.079, 0.016, 9.958], [-3.137, -1.801, 10.291], [-6.272, -1.857, 10.285], [-4.787, 0.922, 10.49], [-3.121, 3.649, 10.436], [-7.887, 0.888, 10.513], [-1.628, 0.926, 10.644], [-3.201, -2.344, 12.038], [-5.838, -2.092, 12.086], [-8.742, -1.405, 12.182], [-5.166, 0.93, 12.448], [-2.187, -0.105, 12.456], [-7.795, 1.154, 12.516], [-4.324, 3.261, 13.405], [-7.624, -3.389, 13.017], [-4.245, -1.019, 13.7], [-6.799, -0.668, 13.685], [-6.418, -5.301, 13.888], [-3.322, 1.251, 14.177], [-3.202, -3.218, 14.316], [-2.307, 3.56, 14.766], [-2.175, -0.73, 15.038], [-5.264, 0.375, 15.376], [-5.695, -2.895, 14.434], [-4.334, 2.693, 15.892], [-4.197, -1.69, 16.095], [-7.776, 0.575, 15.434], [-1.3, 1.555, 15.592], [-3.371, 5.027, 16.525], [-3.266, 0.691, 16.75], [-6.301, 1.75, 16.999], [-6.68, -1.461, 16.21], [-2.209, -1.334, 17.643], [-5.254, -0.255, 17.885], [-5.707, -3.498, 17.129], [-2.326, 3.004, 17.401], [-4.304, 2.043, 18.497], [-4.206, -2.275, 18.557], [-7.725, -0.082, 17.991], [-1.393, 0.943, 18.312], [-3.397, 4.421, 19.133], [-3.416, -0.022, 19.56], [-6.331, 1.22, 19.535], [-6.652, -2.015, 19.048], [-2.185, -1.995, 20.241], [-5.58, -0.493, 21.03], [-5.715, -4.141, 19.66], [-2.381, 2.385, 19.999], [-1.356, 0.375, 20.959], [-4.317, 1.519, 21.202], [-4.523, -2.384, 20.707], [-7.879, -0.562, 20.667]]}}], "run_times": ["structure search with the learned potential PET-MAD, 5 runs (112 to 219 atoms): 742 to 1,385 s each on 16 vCPUs (AMD EPYC).", "r²SCAN relaxation in our DFT code, 2 runs (167 to 219 atoms): 189 to 282 s each on 16 vCPUs (AMD EPYC, Intel Xeon).", "r²SCAN single point in our DFT code (219 atoms): 5,094 s on 16 vCPUs (Intel Xeon).", "r²SCAN single point in our DFT code (167 atoms): 228 s on 16 vCPUs (AMD EPYC)."]}